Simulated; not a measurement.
{"formula": "SnSe2", "space_group": "P-3m1", "property": "point defect", "of": {"defect": "Se vacancy"}, "method": {"name": "r²SCAN+rVV10 supercell at one k-point, searched from several starting structures in PBEsol, corrected for its size, and set against HSE06's band edges", "program": "VASP 6.6.1, with our DFT code for the band edges and the permittivity, and pydefect 0.10.1 for the correction", "known_error": "Seven anion vacancies' levels were 0.6 eV from measured ones on average; formation energies were 0.5 eV off for Schottky and Frenkel pairs, nearly all in halides, and a like calculation of neutral oxygen vacancies was 0.8 eV off."}, "notes": ["Charges from +2 to 0 were calculated, in a supercell of 54 atoms whose images lie 11.5 Å apart. There, at one mean-value k-point, away from Γ, VASP relaxed eight defect structures with PBEsol, and then, with r²SCAN+rVV10, the best at each charge that the defect held. A relaxation stops, often at its first step in the second functional, once it is predicted to gain under 4 meV more in the first or 8 meV in the second, and that gain is counted. One that runs out of steps may have up to 50 meV left. The size correction (after Kumagai and Oba) uses a static permittivity of 8 to 21 by axis."], "caution": "Some of these results are doubtful; see the notes after them.", "values": {"host_band_gap_eV": 1.3, "stable_charges": [2, 1, 0], "further_charges_may_be_stable": true, "transition_levels": [{"charges": "+2/+1", "above_valence_band_eV": 0.81, "below_conduction_band_eV": 0.49}, {"charges": "+1/0", "above_valence_band_eV": 0.85, "below_conduction_band_eV": 0.45}], "formation_energy_with_fermi_level_at_valence_band_top_eV": {"+2": -0.38, "+1": 0.44, "0": 1.28}, "formation_energy_with_fermi_level_in_mid_gap_eV": 0.92, "growth_for_these_energies": {"favours_the_defect": "most", "chemical_potentials_from_elements_at_0_K_eV": {"Se": -0.37}, "in_equilibrium_with": ["solid SnSe from the Materials Project"]}, "opposite_growth": {"chemical_potentials_from_elements_at_0_K_eV": {"Se": 0.0}, "in_equilibrium_with": ["elemental Se"], "adds_to_formation_energy_eV": 0.37}, "unpaired_electrons": {"+2": 0, "+1": 1, "0": 0}, "capture_of_a_carrier": {"charge_before": 1, "captures": "hole", "zero_phonon_line_eV": 0.81, "relaxation_energy_eV": 0.29, "mean_phonon_energy_meV": 16, "huang_rhys_factor": 17.6, "classical_barrier_to_nonradiative_capture_eV": 0.24, "emission_peak_if_radiative_eV": 0.53, "emission_width_at_300_K_eV": 0.29}}, "structure": {"cell": {"a": 3.825, "c": 6.232}, "sites": [["Sn", "1a", 0, 0, 0], ["Se", "2d", "1/3", "2/3", 0.2529]], "relaxed_in": "r²SCAN+rVV10", "starting_structure": "a measured one from the Crystallography Open Database"}, "ground_state": {"method": "r²SCAN+rVV10", "program": "our DFT code", "energy_above_hull_meV_per_atom": 0, "magnetic_order": "none"}, "notes_on_the_results": {"notes": ["Aligned by the mean electrostatic potential, HSE06's valence-band top lies 0.24 eV below r²SCAN+rVV10's, and its conduction-band bottom 0.16 eV above r²SCAN+rVV10's, whose gap is 0.90 eV with the supercell's settings. These values leave out spin–orbit coupling, which narrows the ground state's gap by 0.03 eV. Unless it is said below, a deep level stays put while those edges move, so its depth changes by that edge's shift.", "At a charge of +2, its 3 nearest Sn (at first 2.71 Å away) move about 0.25 Å outwards. At a charge of +1, with one unpaired electron and 71% of the atoms' spin on one Sn and four Se, its 3 nearest Sn (at first 2.71 Å away) move by 0.1 to 0.3 Å outwards. At a charge of 0, its 3 nearest Sn (at first 2.71 Å away) move by up to 0.4 Å outwards and 0.4 Å inwards.", "At a charge of +1 the defect can capture a hole from the valence-band top, which frees 0.81 eV. The atoms then move, by 3.7 amu^½ Å in mass-weighted distance, and give 0.29 eV to phonons, so the emission peaks at 0.53 eV. Of that relaxation, 0.07 eV is the correction for the cell's size, mostly for the ions' polarisation beyond it. The motion and its forces are only those within the cell. By the forces that set off that motion, the phonons' mean energy is 16 meV, and so the Huang–Rhys factor is 18. That makes the band 0.16 eV wide at half its height in the cold, and 0.29 eV at 300 K. The two states' parabolas cross 0.24 eV up, which is the classical barrier to capture without light. Any error in HSE06's gap passes into these energies. Stiff modes rule the phonons' mean energy, so the Huang–Rhys factor is a lower bound. In our tests in GaN, this method's emission peaks were 0.15 to 0.9 eV too low.", "No run was made at a negative charge, since the search stops where PBEsol shows no level of the defect's own for more electrons, so such a state isn't ruled out.", "With the Fermi level less than 0.19 eV above the valence-band top its energy is below zero, so it would form until it had pushed the Fermi level back.", "The charge +1 is stable by only 0.02 eV, which is within this method's error, so it may not be stable at all.", "The remaining notes are on the crystal's structure and ground state.", "At its size, the gap in r²SCAN+rVV10 is typically 20 to 40% too narrow, by our tests, and can be under half the real one."]}, "run_times": {"this_property": ["Our DFT code, r²SCAN single point, 2 runs (3 atoms): 4 s (144 k-points) and 5 s (576 k-points) on 4 vCPUs (AMD EPYC).", "Our DFT code, r²SCAN single point with band energies, 4 runs (3 atoms): from 4 s (320 k-points, bands at 36 k-points) to 6 s (320 k-points, bands at 192 k-points) on 4 vCPUs (AMD EPYC), summing to 19 s.", "Our DFT code, HSE06 single point with band energies (3 atoms, 240 k-points, bands at 5 k-points): 42 s on 16 vCPUs (AMD EPYC).", "Our DFT code, r²SCAN DFPT Γ-point phonons, permittivity and Born charges with their ground state (3 atoms, 320 k-points, 320-point k-mesh for the density and further k-points of its own for the field's response): 48 s on 4 vCPUs (AMD EPYC).", "pydefect, finite-size charge corrections, 8 runs: 2 to 3 s each on 4 vCPUs (AMD EPYC), summing to 17 s.", "Its runs, timed or not, include those on the perfect crystal, and any on an element, but not those behind its hull of competing phases."]}}